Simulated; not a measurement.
{"formula": "SrGa2SiO6", "space_group": "C2/c", "property": "spin–orbit splittings at the band edges", "method": {"name": "r²SCAN with spin–orbit coupling", "program": "dft", "known_error": "In our tests on 11 semiconductors with no atom heavier than tellurium, r²SCAN's split-off energies were typically 5% under the measured ones (in Carrier and Wei, arXiv:cond-mat/0403409), while its gaps are usually too narrow, and its spin splittings have had only one test against measurement (Sakano et al., arXiv:1205.3005)."}, "notes": ["The bands, and so the gap, were made self-consistent with spin–orbit coupling, with no atom moved.", "The crystal has an inversion, which with time reversal keeps every level twofold, so no band's spins are split.", "Coordinates of k are in the reciprocal axes of the conventional cell.", "The remaining notes are on the crystal's structure and ground state.", "The gap in r²SCAN is typically 20 to 30% too narrow, by our tests."], "values": {"r²SCAN_gap_without_the_coupling_eV": 3.64, "r²SCAN_gap_with_the_coupling_eV": 3.64, "valence_top_at": "zone-boundary point k = (1, 0, 0)", "conduction_bottom_at": "Γ", "valence_spin_splitting_meV": 0, "valence_spin_splitting_coefficient_α_eV_Å": 0, "conduction_spin_splitting_meV": 0, "conduction_spin_splitting_coefficient_α_eV_Å": 0}, "structure": {"cell": {"a": 10.844, "b": 9.171, "c": 6.293, "beta": 119.79}, "sites": [["Sr", "4e", 0, 0.1854, 0.25], ["Ga", "8f", 0.2015, 0.4411, 0.1553], ["Si", "4e", 0, 0.8126, 0.25], ["O", "8f", 0.0969, 0.2784, 0.9961], ["O", "8f", 0.1022, 0.0854, 0.691], ["O", "8f", 0.1717, 0.4245, 0.4202]], "relaxed_in": "r²SCAN", "starting_structure": "a calculated one from the Alexandria database"}, "ground_state": {"method": "r²SCAN", "program": "dft", "energy_above_hull_meV_per_atom": 60, "magnetic_order": "none"}, "notes_on_the_results": {"notes": ["Without the coupling, neither edge is a threefold level that lies clear of the other bands, so no split-off energy is given."]}, "run_times": {"this_property": ["r²SCAN+SOC single point with band energies (20 atoms, 36 k-points, with a search for the band edges over many further k-points): 14 s on 16 vCPUs (AMD EPYC)."]}}